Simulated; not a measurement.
{"formula": "ZnBe2Se3", "space_group": "Cc", "property": "Bader charges", "method": {"name": "r²SCAN, with Bader's analysis of the density", "program": "our DFT code", "known_error": "In our tests on over 100 crystals, our DFT code's and VASP's mean charges of an element differed by 0.01 e in the median, and by about 0.3 e at most, in perchlorates, where our DFT code's match a calculation with all the electrons."}, "notes": ["Sites are numbered by element in the order of the structure's list, and are given only where an element's atoms differ by 0.05 e or more.", "A Bader charge is not an oxidation state: in a salt it's usually smaller, and in an alloy it also counts how the atoms share the space.", "Our own script averages the atoms' charges, and gives any maximum of the density on a bond between two like atoms of a non-metal or metalloid to those atoms.", "The remaining notes are on the crystal's structure and ground state.", "The gap in r²SCAN is typically 20 to 30% too narrow, by our tests."], "values": {"mean_charges_e": {"Zn": 0.82, "Be": 1.64, "Se": -1.36}, "charges_of_unlike_sites_e": {"Se1": -1.24, "Se2": -1.43, "Se3": -1.43}, "mean_basin_volumes_Å3": {"Zn": 14.0, "Be": 2.4, "Se": 31.5}}, "structure": {"cell": {"a": 6.517, "b": 11.323, "c": 6.505, "beta": 109.11}, "sites": [["Zn", "4a", 0, 0.0863, 0], ["Be", "4a", 0.0002, 0.4167, 0.9988], ["Be", "4a", 0.498, 0.2457, 0.9981], ["Se", "4a", 0.3606, 0.4049, 0.1067], ["Se", "4a", 0.3652, 0.2379, 0.63], ["Se", "4a", 0.3953, 0.0817, 0.1319]], "relaxed_in": "r²SCAN", "starting_structure": "a calculated one from the Alexandria database"}, "ground_state": {"method": "r²SCAN", "program": "our DFT code", "energy_above_hull_meV_per_atom": 14, "magnetic_order": "none"}, "run_times": {"this_property": ["Our DFT code, r²SCAN single point with Bader charges (12 atoms, 192 k-points): 29 s on 4 vCPUs (AMD EPYC)."]}}